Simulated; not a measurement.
{"formula": "AgBr", "space_group": "Fm-3m", "property": "refractive index and optical absorption", "method": {"name": "r²SCAN by independent particles, moved to HSE06's gap, without excitons, local fields, phonons or spin–orbit coupling", "program": "dft", "known_error": "In our tests on 54 crystals with direct gaps over 1.2 eV, it missed the refractive index measured below the gap by 3% on average, while Abbe numbers were about a quarter too high, and absorption near the edge was often only half the measured."}, "notes": ["The onsets share the error of HSE06's gap. In our tests on 80 compounds of Cu or Ag, HSE06 missed the measured gap by 0.35 eV on average, and was usually too narrow.", "Coordinates of k are in the reciprocal axes of the conventional cell.", "The remaining notes are on the crystal's structure and ground state.", "r²SCAN puts Cu's and Ag's filled d levels too high, so such a compound's gap is typically 1 to 2 eV too narrow, and can close."], "caution": "Some of these results are doubtful; see the notes after them.", "structure": {"cell": {"a": 5.786}, "sites": [["Ag", "4a", 0, 0, 0], ["Br", "4b", 0.5, 0.5, 0.5]], "relaxed_in": "r²SCAN", "starting_structure": "a measured one from the Crystallography Open Database"}, "values": {"refractive_index_at_long_wavelengths": 2.24, "electronic_permittivity": 5.01, "refractive_index_at_589_nm": 2.34, "abbe_number": null, "onset_of_direct_absorption_at_1_per_μm_eV": 3.77, "onset_above_band_gap_eV": 1.74, "onset_of_direct_absorption_at_10_per_μm_eV": 3.88, "direct_absorption_at_589_nm_per_μm": 0, "efficiency_of_an_ideal_solar_cell_0.5_μm_thick_by_direct_absorption_percent": 0.2}, "measured": ["The measured refractive index is 2.253, for light of 589.3 nm (quoted by Nezamabadi et al., European Journal of Mineralogy, 2025).", "An index that is measured with visible or near-infrared light lies above its long-wavelength limit, and the more so the nearer the light is to the gap.", "Measured: electronic permittivity 4.7 (298 K).", "Measured: electronic permittivity 4.68.", "Measured: electronic permittivity 4.6.", "Measured: refractive index 2.2 (at 10000 nm).", "Measured: refractive index 2.253 (bromargyrite (halite type), at 589 nm)."], "ground_state": {"method": "r²SCAN", "program": "dft", "energy_above_hull_meV_per_atom": 0, "magnetic_order": "none"}, "notes_on_the_results": {"notes": ["Every transition is moved up by 0.57 eV, which makes the least direct gap 3.77 eV, as in HSE06. The band gap in HSE06 is 2.03 eV, and without phonons nothing is absorbed between the two.", "The transition across r²SCAN's least direct gap, at a point near k = (0.04, 0.04, 0), is allowed: its Kane energy 2|p|²/m is 3.71 eV, as a mean over polarisations. Another strong transition lies only 0.08 eV higher, and isn't counted.", "Up to 11 eV, the mean ε₂, smoothed, has peaks of 10 at 5.5 eV, 4.6 at 7.0 eV and 5.3 at 9.0 eV.", "The index rises by 0.0793 from 656 to 486 nm, for an Abbe number of 16.9, which doesn't count, since with phonons the crystal would absorb some of that light across its indirect gap.", "Sunlight (AM1.5G) offers 13.9 mA/cm² above the band gap of 2.03 eV, of which a film 500 nm thick on a mirror, with no reflection at its front, absorbs 0.1 by direct transitions. With only the radiative loss of a perfect absorber with that gap, a film's efficiency would be 0.2%. With so indirect a gap a real film also absorbs with a phonon's help, as silicon does, and could be far more efficient.", "Spin–orbit coupling, which is left out, narrows the band gap by 0.08 eV, and may move the onsets by as much."]}, "run_times": {"this_property": ["HSE06 single point with band energies (2 atoms, 7×7×7 k-mesh, bands at 2 k-points): 6 s on 16 vCPUs (Intel Xeon).", "r²SCAN single point with independent-particle optics, 2 runs (2 atoms, 7×7×7 k-mesh): 3 s (1 k-point for the optics, 5 empty bands) and 5 s (10 empty bands) on 4 vCPUs (AMD EPYC).", "Together these used 2.1 vCPU-minutes."]}}